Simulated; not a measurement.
{"formula": "Sc2AuSn", "space_group": "I4/mmm", "property": "optical response and colour of a metal", "method": {"name": "r²SCAN", "program": "dft", "known_error": "In our tests on 21 metals, its reflectance near 633 nm missed the measured one by 4 percentage points in the median, but by 19 to 28 in copper, TiN and AuAl₂, and in an earlier test by 38 in VN."}, "notes": ["The spectrum is that of independent particles, without local fields or spin–orbit coupling. The free electrons' damping isn't calculated, but taken as 0.1 eV. The transitions between bands are smeared by 0.1 eV, and their lifetimes, which would smooth peaks and dips, are left out.", "A reflectance is a flat surface's at normal incidence, and the colour is that of its mirror reflection in daylight. They and ε are means over polarisations. The film is free-standing and has that mean ε, and the sunlight is AM1.5G. The sphere is far smaller than the wavelength, and a value for a range is a mean over photon energy. The dip is the lowest clear local minimum from 390 to 750 nm, and its place is only rough.", "r²SCAN puts the filled d bands of Au too high, so any transitions from them begin too low, in a true metal by some tenths of an eV. These are the figures of the magnetic order that is given, and can change much with that order. The plasma energy and colour can be far off if the moments are false.", "The lowest plasmon is taken as the first energy at which ε₁ rises through zero with an ε₂ under 2, or under 5 if that zero is sharp. The strongest peak of energy loss can lie far higher. Over 8 eV ε₁ often grazes zero, so the plasmon can be many eV wide, and another zero could have counted. Its energy hasn't been tested against measurement."], "caution": "The crystal's structure or ground state is in some doubt; see the notes after the results.", "values": {"unscreened_plasma_energy_of_free_electrons_eV": 4.43, "least_unscreened_plasma_energy_over_polarisations_eV": 3.72, "polarisation_of_plasmon_and_onset": "across c", "lowest_plasmon_eV": 13.53, "interband_onset_eV": null, "reflectance_percent": {"450 nm": 45, "550 nm": 38, "633 nm": 36, "650 nm": 37}, "permittivity_at_633_nm": {"ε1": 3.2, "ε2": 9.3}, "dip_in_reflectance": {"wavelength_nm": 610, "reflectance_percent": 35}, "interband_ε2": {"0.5 eV": 40, "0.75 eV": 36, "1 eV": 22, "1.25 eV": 15, "1.5 eV": 11, "2 eV": 9.1, "3 eV": 13, "5 eV": 11}, "colour_CIELAB": {"L*": 68, "a*": -1, "b*": -7, "C*": 7}, "sunlight_absorbed_by_an_opaque_piece_percent": 48, "daylight_through_a_10_nm_film_percent": 37, "width_of_hyperbolic_range_eV": 0.0, "absorption_of_a_small_sphere_in_water_um2_per_um3": {"400 to 700 nm": 15, "700 to 1350 nm": 9.9}, "mean_interband_ε2_from_800_to_2500_nm": 23}, "structure": {"cell": {"a": 4.469, "c": 8.234}, "sites": [["Sc", "4d", 0, 0.5, 0.25], ["Au", "2a", 0, 0, 0], ["Sn", "2b", 0, 0, 0.5]], "relaxed_in": "r²SCAN", "starting_structure": "a calculated one from the Alexandria database"}, "ground_state": {"method": "r²SCAN", "program": "dft", "energy_above_hull_meV_per_atom": 107, "magnetic_order": "antiferromagnetic", "kind_of_order_is_decided_in_this_method": false}, "notes_on_the_results": {"notes": ["The free electrons' plasma energy is 4.43 eV (4.7 across c and 3.7 along c). The plasmon is given for light polarised across c, where the crystal conducts best. That polarisation's ε₁ first rises through zero at 1.75 eV, but with an ε₂ of 10 that is too damped to count as a plasmon. The lowest zero that is sharp, or has little loss, is the plasmon at 13.53 eV.", "Up to 8 eV, the mean ε₂ of the transitions between bands has local peaks of 15 at 2.8 eV and 13 at 4.7 eV. For light polarised across c, the ε₂ of the transitions between bands is already over 1 at 0.3 eV, the lowest energy that is looked at, so no onset is given. A clear window, in which it stays under 1 just above the plasmon, is looked for only where the plasmon lies under 5 eV.", "At 633 nm, depending on the polarisation, it reflects 37% across c and 34% along c, a contrast of 3 points.", "Between 0.5 and 5 eV, a small sphere of it in water absorbs with its most prominent peak at 1.68 eV, where its cross-section for each volume is 17 μm² per μm³ and ε is 0.04 + 8.9i for the polarisation that absorbs most. By 5 eV that cross-section has risen further, to 42. The sphere's plasmon needs ε₁ near −3.5 and a small ε₂.", "From 4.69 eV to 5.58 eV, ε₁ is negative for one polarisation and positive for another, and that is the widest of several such stretches. But to count as hyperbolic it has to be larger in size than ε₂ in both, and no such range is 0.05 eV wide. Within that stretch it comes nearest at 5.02 eV, where ε is −3.9 + 12i across c and 3.2 + 9.7i along c.", "The remaining notes are on the crystal's structure and ground state.", "The magnetic order is undecided, since the lowest states are too close to rank with confidence. DFT often gives a metal weak moments that the real one lacks, so this one's may not be real."]}, "run_times": {"this_property": ["r²SCAN single point with independent-particle optics (8 atoms, 1,600 k-points, 124 bands, k·p interpolation between the k-points, spin-polarised): 1.7 min on 16 vCPUs (Intel Xeon)."]}}